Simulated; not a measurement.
{"formula": "RbMg4Mn6O15", "space_group": "Im-3m", "property": "relaxed structure and formation energy", "method": {"name": "r²SCAN", "program": "dft", "known_error": "On oxides and halides in our tests, it missed measured formation enthalpies by 0.07 eV per atom and volumes by 1% on average. Its competing phases and elements may have used any of our builds. Put on one zero, their energies agreed within 0.13 meV per atom in nine of ten, but about one magnetic run in fifty ended in another state."}, "notes": ["A learned potential took the relaxation's first steps, and DFT finished it. No distortion of lower symmetry was looked for, except any that an order of spins or orbitals brings, so the crystal may be unstable against one.", "The hull is built from a list of measured and predicted phases of these elements, in the same method. Most of those were relaxed by a learned potential and then loosely by DFT, which in a few left the potential's cell as it was.", "In our tests the cohesive energies of 22 transition metals missed by 0.4 eV per atom on average, and a compound carries its elements' errors in proportion.", "A label such as O1 counts that element's sites, in the structure's order.", "Our list of phases has no other structure of this formula, so none was compared.", "Without a U, r²SCAN can turn an insulating oxide or halide with moments into a metal.", "r²SCAN can give a metal moments that are too large, or that the real one lacks, and can choose the wrong order."], "caution": "Some of these results are doubtful; see the notes after them.", "structure": {"cell": {"a": 8.266}, "sites": [["Rb", "2a", 0, 0, 0], ["Mg", "8c", 0.25, 0.25, 0.25], ["Mn", "12d", 0.25, 0, 0.5], ["O", "6b", 0, 0.5, 0.5], ["O", "24h", 0, 0.2699, 0.2699]], "relaxed_in": "r²SCAN", "before_relaxation": {"source": "a calculated one from the Materials Cloud three-dimensional crystals database, as copied in the data set Massive Atomic Diversity", "space_group": "Im-3m", "cell": {"a": 8.239}, "sites": [["Rb", "2a", 0, 0, 0], ["Mg", "8c", 0.25, 0.25, 0.25], ["Mn", "12d", 0.25, 0, 0.5], ["O", "6b", 0, 0.5, 0.5], ["O", "24h", 0, 0.2698, 0.2698]]}}, "values": {"formation_energy_eV_per_atom": -2.397, "energy_above_hull_meV_per_atom": 0, "cohesive_energy_eV_per_atom": 5.07, "band_gap_eV": 0.0, "states_at_fermi_level_per_eV_per_atom": 0.05, "unenhanced_sommerfeld_coefficient_mJ_per_K2_per_mol_of_atoms": 0.12, "density_g_per_cm3": 4.42, "volume_Å3_per_atom": 10.86, "magnetic_order": "ferromagnetic", "kind_of_order_is_decided_in_this_method": true, "net_moment_μB_per_formula_unit": 21.0, "dimensions_of_bonding": 3, "is_polar": false, "nearest_neighbours_Å": {"Mn–O": 1.91, "Mg–O": 2.08, "Rb–O": 3.16}, "neighbours": {"Rb": "12 O at 3.16 Å [RbO₁₂ cuboctahedron]", "Mg": "6 O at 2.08 Å [MgO₆ octahedron, angles 81 to 99°]", "Mn": "6 O (4 at 1.91 and 2 at 2.07 Å) [MnO₆ octahedron, angles 85 to 95°]", "O1": "4 Mn at 2.07 Å", "O2": "2 Mn at 1.91 Å, 2 Mg at 2.08 Å and 1 Rb at 3.16 Å"}, "shortest_distances_of_other_pairs_Å": {"Mg–Mn": 2.92, "Mn–Mn": 2.92, "Rb–Mg": 3.58}, "lowest_mixture_of_other_formulas": [{"formula": "Mg2MnO4", "space_group": "P4_122", "share_of_atoms": 0.404, "formation_energy_eV_per_atom": -2.623, "structure_is_by_analogy": true}, {"formula": "MgMn2O4", "space_group": "I4_1/amd", "share_of_atoms": 0.269, "formation_energy_eV_per_atom": -2.357, "structure_is_from": "the Materials Project"}, {"formula": "RbMn3O6", "space_group": "C2/c", "share_of_atoms": 0.192, "formation_energy_eV_per_atom": -2.078, "structure_is_by_analogy": true}, {"formula": "RbMn2O4", "space_group": "Pmmn", "share_of_atoms": 0.135, "formation_energy_eV_per_atom": -2.066, "structure_is_by_analogy": true}], "energy_above_that_mixture_meV_per_atom": -26}, "notes_on_the_results": {"notes": ["The states at the Fermi level are averaged over about 0.1 eV. Its bands overlap so little that this average may be what gives it most of them, so they and the Sommerfeld coefficient are only rough.", "Through its 6 O, Mg shares edges with 6 Mn, and corners with 6 Mg (Mg–O–Mg 167°). Through its 6 O, Mn shares edges with 4 Mg and 4 Mn, and corners with 2 Mn (Mn–O–Mn 180°). That count leaves out Rb.", "The formation energy is relative to bcc Rb, hcp Mg, antiferromagnetic δ-Mn (lower in r²SCAN than its usual form) and O₂ molecules.", "The relaxed crystal is itself among the listed phases, one from OQMD.", "Any gap is under 0.05 eV, as the valence and conduction bands touch or nearly do."]}, "run_times": {"relaxation_and_ground_state": ["The learned potential PET-OMat, first guess at the structure, which DFT may not use (26 atoms): 8 s on 4 vCPUs (Intel Xeon).", "r²SCAN single point, 5 runs (26 atoms): from 7 s (4×4×4 k-mesh, light settings) to 26 s (4×4×4 k-mesh, spin-polarised, light settings) on 4 vCPUs (AMD EPYC), summing to 71 s.", "r²SCAN single point, 7 runs (spin-polarised): from 8 s (52 atoms, 32 k-points, light settings) to 23 s (52 atoms, 108 k-points) on 16 vCPUs (AMD EPYC), summing to 1.7 min.", "r²SCAN relaxation, 3 runs (spin-polarised): from 10 s (26 atoms, 4×4×4 k-mesh, 5 steps) to 35 s (52 atoms, 108 k-points, 7 steps) on 16 vCPUs, summing to 78 s.", "r²SCAN single point with band energies, 6 runs (26 atoms, 6×6×6 k-mesh, spin-polarised): from 15 s (bands at 16 k-points) to 33 s (bands at 95 k-points) on 16 vCPUs (AMD EPYC), summing to 2.1 min.", "Together these used 88 vCPU-minutes."]}}